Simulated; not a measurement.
{"formula": "CaMg(AsO4)F", "space_group": "C2/c", "property": "band gap", "method": {"name": "HSE06, without phonons or spin–orbit coupling, but for the values that name the coupling", "program": "dft"}, "structure": {"cell": {"a": 6.698, "b": 8.944, "c": 7.066, "beta": 113.42}, "sites": [["Ca", "4e", 0, 0.3322, 0.25], ["Mg", "4a", 0, 0, 0], ["As", "4e", 0, 0.6787, 0.25], ["O", "8f", 0.1133, 0.2152, 0.6203], ["O", "8f", 0.179, 0.438, 0.9231], ["F", "4e", 0, 0.0818, 0.25]], "relaxed_in": "r²SCAN", "starting_structure": "a calculated one from the Materials Project"}, "values": {"band_gap_eV": 6.32, "gap_type": "direct", "valence_top_at": "Γ", "conduction_bottom_at": "Γ", "least_direct_gap_eV": 6.32, "band_gap_with_spin_orbit_eV": 6.32}, "ground_state": {"method": "r²SCAN", "program": "dft", "energy_above_hull_meV_per_atom": 0, "band_gap_eV": 5.11, "magnetic_order": "none"}, "notes_on_the_results": {"notes": ["Spin–orbit coupling doesn't change the gap in r²SCAN on this structure, and so is taken not to change HSE06's.", "The remaining notes are on the crystal's structure and ground state.", "The crystal's relaxation began in space group Cc with 16 atoms in the primitive cell, and ended within 0.03 Å of the higher symmetry of space group C2/c."], "on_the_method": {"known_error": "In our tests on 19 crystals other than halides to which it gave over 6 eV, HSE06 missed the measured gap, mostly an edge of absorption, by 0.65 eV on average, and was usually too narrow."}}, "run_times": {"this_property": ["HSE06 single point (16 atoms, 30 k-points): 9 s on 16 vCPUs (AMD EPYC).", "r²SCAN+SOC single point with band energies (16 atoms, 48 k-points, with a search for the band edges over many further k-points): 20 s on 16 vCPUs (AMD EPYC).", "Together these used 7.7 vCPU-minutes.", "Of these, the runs added for a study of the band edges with spin–orbit coupling (methods run: r²SCAN+SOC) used 5.3 vCPU-minutes.", "A calculation may also rest on runs that weren't added for it."]}}